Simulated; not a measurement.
{"formula": "Ca2ZnGa", "space_group": "P4/mmm", "property": "plasma frequency and Fermi velocity", "method": {"name": "r²SCAN", "program": "The DFT code and BoltzTraP2 26.3.1", "known_error": "In our tests on 28 metals, its plasma frequencies missed the measured ones by 13% in the median and were mostly too high, most of all in the magnets Fe and FeSn, at 1.7 and 2.6 times the measured."}, "notes": ["BoltzTraP2 interpolated the bands from 495 irreducible k-points. The sums over the Fermi surface are at 300 K, without spin–orbit coupling. The plasma frequency is Drude's, unscreened. All electrons are taken to have one mean free path λ, which isn't calculated. Correlations that make electrons heavier are left out."], "caution": "The crystal's structure or ground state is in some doubt; see the notes after the results.", "values": {"plasma_frequency_eV": 5.52, "rms_fermi_velocity_1e5_m_per_s": 7.39, "resistivity_times_mean_free_path_1e-16_ohm_m2": 12.8, "lowest_plasma_frequency_eV": 4.86, "highest_plasma_frequency_eV": 5.83, "resistivity_times_mean_free_path_along_best_axis_1e-16_ohm_m2": 11.6, "resistivity_times_mean_free_path_along_worst_axis_1e-16_ohm_m2": 16.0}, "structure": {"cell": {"a": 3.635, "c": 7.37}, "sites": [["Ca", "2g", 0, 0, 0.2503], ["Zn", "1c", 0.5, 0.5, 0], ["Ga", "1d", 0.5, 0.5, 0.5]], "relaxed_in": "r²SCAN", "starting_structure": "a calculated one from the Alexandria database"}, "ground_state": {"method": "r²SCAN", "program": "dft", "energy_above_hull_meV_per_atom": 47, "magnetic_order": "none"}, "notes_on_the_results": {"notes": ["The plasma frequency is 5.83 eV in the ab plane and 4.86 along c, with a root mean square of 5.52. On their own k-mesh, these sums have 0.52 states per eV and atom at the Fermi level.", "The resistivity times λ is 11.6 × 10⁻¹⁶ Ω m² in the ab plane and 16.0 along c, with a harmonic mean of 12.8.", "The remaining notes are on the crystal's structure and ground state.", "Another structure of this formula, one from the Materials Project in space group Fm-3m, lies 15 meV per atom below the crystal."]}, "run_times": {"this_property": ["r²SCAN single point with band energies, 5 runs (4 atoms, 486 k-points): from 15 s (bands at 90 k-points) to 58 s (bands at 320 k-points) on 4 vCPUs (Intel Xeon), summing to 2.5 min.", "BoltzTraP2, band interpolation and Boltzmann transport, 3 runs (4 atoms, 5 bands): from 10 s (495 irreducible k-points) to 12 s (196 irreducible k-points) on 4 vCPUs (Intel Xeon), summing to 34 s.", "Together these used 12 vCPU-minutes."]}}